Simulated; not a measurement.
{"formula": "Na2PbF4", "space_group": "Fd-3m", "property": "refractive index and optical absorption", "method": {"name": "r²SCAN by independent particles, moved to HSE06's gap, without excitons, local fields, phonons or spin–orbit coupling", "program": "dft", "known_error": "In our tests on 54 crystals with direct gaps over 1.2 eV, it missed the refractive index measured below the gap by 3% on average, while Abbe numbers were about a quarter too high, and absorption near the edge was often only half the measured."}, "notes": ["If p, d or f levels of Pb form a band edge, spin–orbit coupling mixes them, which can brighten a weak or forbidden transition, though not one that parity forbids.", "The onsets share the error of HSE06's gap. In our tests on ten halides of Tl or Pb, HSE06 without spin–orbit coupling missed the measured gap by 0.3 eV on average, either way.", "In our tests on five halides of Tl or Pb, HSE06's gap with the coupling was 0.4 to 1.0 eV narrower than the measured one.", "Coordinates of k are in the reciprocal axes of the conventional cell.", "The remaining notes are on the crystal's structure and ground state.", "Without spin–orbit coupling, the gap in r²SCAN of a halide of Tl or Pb is typically about 10% too narrow.", "With spin–orbit coupling a gap in r²SCAN is usually too narrow, so it needn't be nearer the real one than the gap without."], "caution": "Some of these results are doubtful; see the notes after them.", "values": {"refractive_index_at_long_wavelengths": 1.58, "electronic_permittivity": 2.5, "refractive_index_at_589_nm": 1.61, "abbe_number": 29, "onset_of_direct_absorption_at_1_per_μm_eV": 5.48, "onset_above_band_gap_eV": 0.02, "onset_of_direct_absorption_at_10_per_μm_eV": 5.49, "direct_absorption_at_589_nm_per_μm": 0, "efficiency_of_an_ideal_solar_cell_0.5_μm_thick_by_direct_absorption_percent": 0.0}, "structure": {"origin_choice": 2, "cell": {"a": 9.67}, "sites": [["Na", "16c", 0, 0, 0], ["Pb", "8b", 0.375, 0.375, 0.375], ["F", "32e", 0.2374, 0.2374, 0.2374]], "relaxed_in": "r²SCAN", "starting_structure": "a calculated one from the Alexandria database"}, "ground_state": {"method": "r²SCAN", "program": "dft", "energy_above_hull_meV_per_atom": 78, "magnetic_order": "none"}, "notes_on_the_results": {"notes": ["Every transition is moved up by 0.85 eV, which makes the least direct gap 5.48 eV, as in HSE06. That is also its band gap, to within 0.02 eV.", "The transition across r²SCAN's least direct gap, at a point near k = (0.67, 0.67, 0), is weak: its Kane energy 2|p|²/m is 0.88 eV, as a mean over polarisations. The first transition at that point whose mean Kane energy is 1 eV or more lies 0.06 eV higher. But absorption is strong just above that gap, so the transition across the least direct gap doesn't describe the edge.", "Up to 12 eV, the mean ε₂, smoothed by 0.1 eV, has peaks of 4.2 at 5.8 eV, 5.1 at 8.4 eV and 1.3 at 10.6 eV.", "Spin–orbit coupling, which is left out, narrows the least direct gap by 0.38 eV, and may move the onsets by as much.", "The remaining notes are on the crystal's structure and ground state.", "The crystal's relaxation began in space group I4_1/amd with 14 atoms in the primitive cell, and ended within 0.03 Å of the higher symmetry of space group Fd-3m."]}, "run_times": {"this_property": ["HSE06 single point with band energies (14 atoms, 3×3×3 k-mesh, bands at 6 k-points): 20 s on 16 vCPUs (Intel Xeon).", "r²SCAN single point with independent-particle optics (14 atoms, 75 k-points, 107 bands, k·p interpolation between the k-points): 57 s on 4 vCPUs (Intel Xeon).", "r²SCAN single point with independent-particle optics (14 atoms, 75 k-points, 1 k-point for the optics, 29 empty bands): 14 s on 4 vCPUs (Intel Xeon).", "Together these used 10 vCPU-minutes."]}}